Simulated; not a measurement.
{"formula": "Sc5HfAl6", "space_group": "Immm", "property": "optical response and colour of a metal", "method": {"name": "r²SCAN", "program": "dft", "known_error": "In our tests on 21 metals, its reflectance near 633 nm missed the measured one by 4 percentage points in the median, but by 19 to 28 in copper, TiN and AuAl₂, and in an earlier test by 38 in VN."}, "notes": ["The spectrum is that of independent particles, without local fields or spin–orbit coupling. The free electrons' damping isn't calculated, but taken as 0.1 eV. The transitions between bands are smeared by 0.1 eV, and their lifetimes, which would smooth peaks and dips, are left out.", "A reflectance is a flat surface's at normal incidence, and the colour is that of its mirror reflection in daylight. They and ε are means over polarisations. The film is free-standing and has that mean ε, and the sunlight is AM1.5G. The sphere is far smaller than the wavelength, and a value for a range is a mean over photon energy.", "The lowest plasmon is taken as the first energy at which ε₁ rises through zero with an ε₂ under 2, or under 5 if that zero is sharp. The strongest peak of energy loss can lie far higher. Over 8 eV ε₁ often grazes zero, so the plasmon can be many eV wide, and another zero could have counted. Its energy hasn't been tested against measurement."], "values": {"unscreened_plasma_energy_of_free_electrons_eV": 3.08, "least_unscreened_plasma_energy_over_polarisations_eV": 2.87, "polarisation_of_plasmon_and_onset": "along a", "lowest_plasmon_eV": 14.97, "interband_onset_eV": null, "reflectance_percent": {"450 nm": 57, "550 nm": 61, "633 nm": 60, "650 nm": 60}, "permittivity_at_633_nm": {"ε1": -0.19, "ε2": 30}, "interband_ε2": {"0.5 eV": 31, "0.75 eV": 21, "1 eV": 23, "1.25 eV": 25, "1.5 eV": 30, "2 eV": 30, "3 eV": 13, "5 eV": 5.0}, "plasmonic_quality_−ε1/ε2_at_633_nm": 0.01, "colour_CIELAB": {"L*": 82, "a*": -1, "b*": 3, "C*": 4}, "sunlight_absorbed_by_an_opaque_piece_percent": 43, "daylight_through_a_10_nm_film_percent": 17, "width_of_hyperbolic_range_eV": 0.0, "absorption_of_a_small_sphere_in_water_um2_per_um3": {"400 to 700 nm": 14, "700 to 1350 nm": 3.6}, "mean_interband_ε2_from_800_to_2500_nm": 24}, "structure": {"cell": {"a": 4.75, "b": 6.742, "c": 14.228}, "sites": [["Sc", "2a", 0, 0, 0], ["Sc", "4i", 0, 0, 0.3355], ["Sc", "4j", 0.5, 0, 0.1683], ["Hf", "2d", 0.5, 0, 0.5], ["Al", "4h", 0, 0.2502, 0.5], ["Al", "8l", 0, 0.249, 0.1662]], "relaxed_in": "r²SCAN", "starting_structure": "a calculated one from the Alexandria database"}, "ground_state": {"method": "r²SCAN", "program": "dft", "energy_above_hull_meV_per_atom": 47, "magnetic_order": "none"}, "notes_on_the_results": {"notes": ["The free electrons' plasma energy is 3.08 eV (3.3 along a, 3.1 along b and 2.9 along c). The plasmon is given for light polarised along a, where the crystal conducts best. That polarisation's ε₁ first rises through zero at 0.72 eV, but with an ε₂ of 23 that is too damped to count as a plasmon. The lowest zero that is sharp, or has little loss, is the plasmon at 14.97 eV.", "Up to 8 eV, the mean ε₂ of the transitions between bands has local peaks of 35 at 1.7 eV and 11 at 6.6 eV. For light polarised along a, the ε₂ of the transitions between bands is already over 1 at 0.3 eV, the lowest energy that is looked at, so no onset is given. A clear window, in which it stays under 1 just above the plasmon, is looked for only where the plasmon lies under 5 eV.", "Between 0.5 and 5 eV, a small sphere of it in water absorbs with its most prominent peak at 4.88 eV, where its cross-section for each volume is 95 μm² per μm³ and ε is −2.1 + 4.9i. The sphere's plasmon needs ε₁ near −3.5 and a small ε₂.", "From 5.34 eV to 5.43 eV, ε₁ is negative for one polarisation and positive for another, and that is the widest of several such stretches. But to count as hyperbolic it has to be larger in size than ε₂ in both, and no such range is 0.05 eV wide. Within that stretch it comes nearest at 5.37 eV, where ε is 0.09 + 5.6i along a, 0.00 + 5.5i along b and −0.09 + 5.6i along c."]}, "run_times": {"this_property": ["r²SCAN single point with independent-particle optics (12 atoms, 243 k-points, 148 bands, k·p interpolation between the k-points): 77 s on 4 vCPUs (AMD EPYC)."]}}